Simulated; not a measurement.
{"formula": "W3MoSe4S4", "space_group": "P-6m2", "property": "Seebeck coefficient against doping and temperature", "of": {"carriers": "electrons"}, "method": {"name": "Boltzmann equation at a constant relaxation time, on r²SCAN's bands with spin–orbit coupling and without rVV10", "program": "The DFT code and BoltzTraP2 26.3.1", "known_error": "In our tests on 18 doped crystals with gaps under 1 eV in r²SCAN, it missed 76 measured coefficients by 24 μV/K in the median, and nine in ten by under 100. Our checks add no k-points between the lines that a note describes, so a value can occasionally be off by several times what they show, above all where many bands cross near an edge, as in a supercell."}, "notes": ["Each mass is that of one parabolic band with as many electrons and the same conductivity or Seebeck coefficient. Those are of the electrons alone, and count the undoped crystal's own among them.", "While one sign of carrier conducts, the coefficient depends on how the relaxation time changes with energy, and not on its length. The second set of values has scattering in proportion to the density of states, which in doped crystals missed measurements by more, nearly always falling short, and sometimes had the wrong sign.", "Doping only moves the Fermi level in the static crystal's bands, which is crude at 10²¹ per cm³. Phonon drag and polarons are left out, and whether the crystal can be so doped or so heated isn't calculated.", "The remaining notes are on the crystal's structure and ground state.", "With spin–orbit coupling a gap in r²SCAN+rVV10 is usually too narrow, so it needn't be nearer the real one than the gap without."], "caution": "Some of these results are doubtful; see the notes after them.", "structure": {"cell": {"a": 3.232, "c": 25.639}, "sites": [["W", "1a", 0, 0, 0], ["W", "2h", "1/3", "2/3", 0.2501], ["Mo", "1b", 0, 0, 0.5], ["Se", "2h", "1/3", "2/3", 0.0659], ["Se", "2h", "1/3", "2/3", 0.4344], ["S", "2g", 0, 0, 0.19], ["S", "2g", 0, 0, 0.3103]], "relaxed_in": "r²SCAN+rVV10", "starting_structure": "a calculated one from the Alexandria database"}, "values": {"net_doping_per_cm3": [1e+18, 1e+19, 1e+20, 1e+21], "seebeck_coefficient_microvolt_per_K": {"300 K": [-504, -306, -116, -41], "600 K": [-575, -381, -190, -77], "900 K": [-334, -430, -250, -108]}, "seebeck_coefficient_with_scattering_by_density_of_states_microvolt_per_K": {"300 K": [-482, -285, -101, -1], "600 K": [-535, -343, -146, -4], "900 K": [-181, -364, -182, -21]}, "seebeck_coefficient_by_axis_microvolt_per_K": {"a": {"300 K": [-503, -306, -116, -41], "600 K": [-574, -380, -189, -76], "900 K": [-336, -429, -248, -105]}, "c": {"300 K": [null, null, null, null], "600 K": [null, null, null, null], "900 K": [null, null, null, null]}}, "conductivity_over_relaxation_time_1e18_per_ohm_m_s": {"300 K": [0.059, 0.59, 5.8, 41], "600 K": [0.056, 0.55, 5.4, 39], "900 K": [0.11, 0.51, 4.8, 36]}, "conductivity_over_relaxation_time_by_axis_1e18_per_ohm_m_s": {"a": {"300 K": [0.088, 0.89, 8.7, 60], "600 K": [0.084, 0.83, 8.0, 58], "900 K": [0.16, 0.75, 7.1, 53]}, "c": {"300 K": [null, null, null, null], "600 K": [null, null, null, null], "900 K": [null, null, null, null]}}, "undoped_seebeck_coefficient_microvolt_per_K": {"600 K": -198, "900 K": -160}, "undoped_seebeck_coefficient_with_scattering_by_density_of_states_microvolt_per_K": {"600 K": 54, "900 K": 1}, "undoped_seebeck_coefficient_by_axis_microvolt_per_K": {"a": {"600 K": -202, "900 K": -164}, "c": {"600 K": null, "900 K": null}}, "undoped_conductivity_over_relaxation_time_1e18_per_ohm_m_s": {"600 K": 0.0053, "900 K": 0.093}, "undoped_conductivity_over_relaxation_time_by_axis_1e18_per_ohm_m_s": {"a": {"600 K": 0.0079, "900 K": 0.14}, "c": {"600 K": null, "900 K": null}}, "undoped_carriers_of_each_sign_per_cm3": {"600 K": 5.8e+16, "900 K": 1.1e+18}, "fermi_level_above_the_conduction_band_bottom_eV": {"300 K": [-0.09, -0.03, 0.06, 0.3], "600 K": [-0.23, -0.11, 0.03, 0.28], "900 K": [-0.35, -0.21, -0.02, 0.25]}, "conductivity_mass_in_electron_masses": {"300 K": [0.48, 0.48, 0.48, 0.69], "600 K": [0.51, 0.51, 0.52, 0.72], "900 K": [0.57, 0.57, 0.59, 0.77]}, "seebeck_mass_in_electron_masses": {"300 K": [1.1, 1.1, 0.93, 1.4], "600 K": [0.97, 0.97, 0.95, 1.3], "900 K": [1.0, 1.0, 1.0, 1.3]}, "highest_power_factor_over_relaxation_time_1e10_W_per_m_K2_s": {"300 K": 8.6, "600 K": 23, "900 K": 42}, "doping_at_that_power_factor_per_cm3": {"300 K": 5e+19, "600 K": 1e+21, "900 K": 8e+20}, "seebeck_coefficient_at_that_power_factor_microvolt_per_K": {"300 K": -164, "600 K": -77, "900 K": -118}, "with_a_coefficient_of_at_least_100_microvolt_per_K": {"highest_power_factor_over_relaxation_time_1e10_W_per_m_K2_s": {"600 K": 22}, "doping_at_that_power_factor_per_cm3": {"600 K": 5e+20}, "seebeck_coefficient_at_that_power_factor_microvolt_per_K": {"600 K": -101}}, "gap_of_these_bands_eV": 0.72}, "ground_state": {"method": "r²SCAN+rVV10", "program": "dft", "energy_above_hull_meV_per_atom": 14, "magnetic_order": "none"}, "notes_on_the_results": {"notes": ["The undoped crystal's own electrons and holes change the coefficient by 10 μV/K or more up to 10¹⁹ per cm³ at 900 K, and the second set's often at heavier doping and lower temperature too. Those values hang on the gap, and on giving electrons and holes the same relaxation time. r²SCAN usually makes a gap too narrow. HSE06 gives these bands a gap of 0.95 eV.", "The bands have a gap of 0.72 eV, against a gap of 0.87 eV without spin–orbit coupling.", "The sums count the calculated bands' states within 1.2 eV of the band edges, with BoltzTraP2's limit on the Fermi function's argument (fd._FD_XMAX) set to 60. For the second set, our script finds the mean squared velocity at each energy in bins of 0.005 meV, on up to eight randomly shifted k-meshes.", "BoltzTraP2 interpolated the bands from 184 k-points that symmetry leaves distinct, and misses further points near the edges by about 1 meV. The crystal's lattice planes lie up to 25.6 Å apart, so each k-point near a band edge was put on a line of 16 across the zone, at right angles to those planes. As a check, the sums were repeated with lines of half as many, and with a Fourier series that is smoother from one line to the next, each time with other random shifts. That changes the given tables of Seebeck coefficients and conductivities by 4% or less, with a coefficient's size taken as at least 86 μV/K and at most 500. Any that it changes by over 5%, or doesn't give, is null, as is an axis's coefficient wherever its conductivity is. So is any mass or power factor that rests on one, or itself changes by over 10%, or whose best doping isn't settled.", "The undoped values hang on the gap, and the coefficient above all on the assumption that electrons and holes have the same relaxation time. At 600 and 900 K the two sets disagree even in its sign, so the bands alone don't settle it. At 600 K they hold only for a perfect crystal, since a real one's defects can outnumber so few carriers. At 300 K so few carriers cross the gap that they aren't given.", "The values without an axis are for grains of all orientations side by side. It can conduct under 5% as well along c as it does at best, so the coefficient there is of little use, and a few carriers of the other sign can set it.", "The highest power factor is sought among the dopings of 10¹⁷ to 10²¹ per cm³ that give the coefficient the carriers' own sign, and leave the Fermi level within 0.5 eV of the gap. At 600 K it is still rising at one of those limits. At 600 K its coefficient is under 100 μV/K in size, so the carriers' own conduction of heat would leave a poor thermoelectric.", "The remaining notes are on the crystal's structure and ground state.", "The crystal's relaxation began in space group P3m1 with 12 atoms in the primitive cell, and ended within 0.03 Å of the higher symmetry of space group P-6m2.", "At its size, the gap in r²SCAN+rVV10 is typically 20 to 40% too narrow, by our tests, and can be under half the real one."]}, "run_times": {"this_property": ["r²SCAN single point, 2 runs (12 atoms): 10 s (49 k-points) and 26 s (288 k-points) on 4 vCPUs (AMD EPYC).", "r²SCAN single point with band energies (12 atoms, 200 k-points, bands at 91 k-points): 18 s on 16 vCPUs (AMD EPYC).", "r²SCAN single point with band energies (12 atoms, 200 k-points, bands at 12 k-points): 26 s on 4 vCPUs (AMD EPYC).", "r²SCAN+SOC single point with band energies, 3 runs (12 atoms, 162 k-points): from 21 s (bands at 36 k-points) to 33 s (bands at 38 k-points) on 16 vCPUs, summing to 77 s.", "r²SCAN+SOC single point with band energies (12 atoms, 162 k-points, bands at 137 k-points): 2.3 min on 16 vCPUs (Intel Xeon).", "BoltzTraP2, band interpolation and Boltzmann transport, 3 runs (12 atoms, 20 bands): from 40 s (104 irreducible k-points) to 2.3 min (184 irreducible k-points) on 4 vCPUs (AMD EPYC), summing to 5.0 min.", "Together these used 86 vCPU-minutes."]}}